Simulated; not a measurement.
{"formula": "Th5PSe4", "space_group": "I4/mmm", "property": "relaxed structure and formation energy", "method": {"name": "r²SCAN+rVV10", "program": "our DFT code"}, "notes": ["A learned potential took the relaxation's first steps, and DFT finished it. No distortion of lower symmetry was looked for, except any that an order of spins or orbitals brings, so the crystal may be unstable against one.", "The values with spin–orbit coupling rest on a further run, with no atom moved. All the others leave it out. In our tests on ThN and ThTe, the coupling raised the formation energy by 0.01 eV per atom in our DFT code, but by 0.06 and 0.03 in VASP.", "The hull is built from a list of measured and predicted phases of these elements, in the same method. Most of those were relaxed by a learned potential and then loosely by DFT, which in a few left the potential's cell as it was.", "In our tests the cohesive energies of Th to Cm missed by up to 1 eV per atom.", "The states at the Fermi level are averaged over about 0.1 eV.", "A label such as Th1 counts that element's sites, in the structure's order.", "The formation energy is relative to fcc Th, black P (measured enthalpies usually start from red P or else from white P, which lies higher) and trigonal Se.", "Our list of phases has no other structure of this formula, so none was compared.", "Thorium has no stable isotope, so this crystal is radioactive."], "values": {"formation_energy_eV_per_atom": -1.753, "energy_above_hull_meV_per_atom": 18, "cohesive_energy_eV_per_atom": 6.36, "band_gap_eV": 0.0, "states_at_fermi_level_per_eV_per_atom": 0.64, "unenhanced_sommerfeld_coefficient_mJ_per_K2_per_mol_of_atoms": 1.5, "density_g_per_cm3": 9.71, "volume_Å3_per_atom": 25.77, "magnetic_order": "none", "formation_energy_with_spin_orbit_eV_per_atom": -1.741, "band_gap_with_spin_orbit_eV": 0.0, "states_at_fermi_level_with_spin_orbit_per_eV_per_atom": 0.63, "dimensions_of_bonding": 3, "is_polar": false, "nearest_neighbours_Å": {"Th–P": 2.85, "Th–Se": 2.95}, "neighbours": {"Th1": "4 P at 2.95 Å and 2 Se at 2.97 Å [ThP₄Se₂ octahedron]", "Th2": "6 Se (4 at 2.95, 1 at 2.97 and 1 at 2.98 Å) [ThSe₆ octahedron]", "Th3": "1 P at 2.85 Å and 5 Se (4 at 2.96 and 1 at 3.01 Å) [ThPSe₅ octahedron]", "P": "6 Th (2 at 2.85 and 4 at 2.95 Å)", "Se1": "6 Th (4 at 2.96, 1 at 2.97 and 1 at 2.98 Å)", "Se2": "6 Th (4 at 2.95, 1 at 2.97 and 1 at 3.01 Å)"}, "lowest_mixture_of_other_formulas": [{"formula": "Th6PSe5", "space_group": "C2/m", "share_of_atoms": 0.8, "formation_energy_eV_per_atom": -1.767, "structure_is_from": "Alexandria"}, {"formula": "Th3PSe2", "space_group": "C2/m", "share_of_atoms": 0.2, "formation_energy_eV_per_atom": -1.785, "structure_is_from": "Alexandria"}], "energy_above_that_mixture_meV_per_atom": 18}, "structure": {"cell": {"a": 4.176, "c": 29.547}, "sites": [["Th", "2a", 0, 0, 0], ["Th", "4e", 0, 0, 0.2014], ["Th", "4e", 0, 0, 0.4035], ["P", "2b", 0, 0, 0.5], ["Se", "4e", 0, 0, 0.1006], ["Se", "4e", 0, 0, 0.3018]], "relaxed_in": "r²SCAN+rVV10", "before_relaxation": {"source": "a calculated one from the Alexandria database", "space_group": "I4/mmm", "cell": {"a": 4.191, "c": 29.643}, "sites": [["Th", "2a", 0, 0, 0], ["Th", "4e", 0, 0, 0.2011], ["Th", "4e", 0, 0, 0.4037], ["P", "2b", 0, 0, 0.5], ["Se", "4e", 0, 0, 0.1005], ["Se", "4e", 0, 0, 0.3016]]}}, "notes_on_the_results": {"notes": ["Through its 4 P and 2 Se, Th1 shares edges with 12 Th, and corners with 6 Th (Th–P/Se–Th 180°). Through its 6 Se, Th2 shares edges with 12 Th, and corners with 6 Th (Th–Se–Th 176 to 180°). Through its 1 P and 5 Se, Th3 shares edges with 12 Th, and corners with 6 Th (Th–P/Se–Th 175 to 180°).", "No lower state came from starting with parallel or opposed spins."], "on_the_method": {"known_error": "On compounds with a large volume per atom in our tests, it missed measured formation enthalpies by 0.06 eV per atom and volumes by 1.7% on average. Its competing phases and elements may have used any of our builds. Put on one zero, their energies agreed within 0.13 meV per atom in nine of ten, but about one magnetic run in fifty ended in another state."}}, "run_times": {"relaxation_and_ground_state": ["The learned potential PET-MAD, first guess at the structure, which DFT may not use (10 atoms): 12 s on 4 vCPUs (AMD EPYC).", "Our DFT code, r²SCAN+rVV10 single point, 13 runs: from 6 s (10 atoms, 144 k-points, light settings) to 80 s (10 atoms, 144 k-points, spin-polarised, light settings) on 4 vCPUs, summing to 6.9 min.", "Our DFT code, r²SCAN+rVV10 relaxation (10 atoms, 243 k-points, 5 steps): 38 s on 4 vCPUs (Intel Xeon Platinum 8488C).", "Our DFT code, r²SCAN+rVV10 single point with band energies (10 atoms, 200 k-points, bands at 106 k-points): 32 s on 4 vCPUs (Intel Xeon 6975P-C).", "Our DFT code, r²SCAN+rVV10 single point with density of states (10 atoms, 81 k-points, 648-point k-mesh for the density of states): 22 s on 4 vCPUs (Intel Xeon Platinum 8488C).", "Our DFT code, r²SCAN+rVV10+SOC single point with density of states (10 atoms, 81 k-points, 648-point k-mesh for the density of states): 82 s on 4 vCPUs (Intel Xeon Platinum 8375C).", "Together these used 40 vCPU-minutes."]}}